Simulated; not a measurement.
{"formula": "SrPt4Ge2", "space_group": "P4_2/mnm", "property": "orbital make-up of the electronic states", "method": {"name": "r²SCAN, with Löwdin's projections of the states", "program": "our DFT code", "known_error": "In our tests on 61 crystals, our DFT code and VASP agreed within 0.05 eV on a centre and 1 point on a share nine times in ten, but another choice of orbitals often changes a share by 10 to 60% of itself, and typically moves a centre by 0.1 eV, or by 0.3 for an early metal's d and 0.7 for a metal's p."}, "notes": ["Our DFT code projects the states on free atoms' orbitals, made orthogonal by Löwdin's method, and our own script averages over energy, so counts and shares are approximate.", "A shell's centre is the mean energy of the middle 80% of its filled states, over all its element's atoms, and its marks are the means around their 10% and 90% points. Its count includes its share of the bonds, so a formally empty shell has one too.", "Energies are from the Fermi level, and states are counted down to −12 eV, or −17 for Ge 4s and Ge 4p. A shell may have gaps between its marks, so its centre is a mean and needn't be a level. Weight in a distant band can pull a mark far out, and the centre too.", "Densities of states are of both spins, and are converged to about 5%, except beside narrow peaks and in dips. Those at the Fermi level are averaged over about 0.1 eV, so beside a steep edge they take in its tail.", "The rest of the states lies in shells that aren't named, such as most elements' outer s, or in no orbital, as between the atoms. Most metals' empty p shells aren't projected on, so their neighbours' counts and shares take in part of that weight.", "The empty d shell of Sr is projected on for the shares, and not for the counts.", "The d shell of Sr is wide enough to take in part of the neighbours' states, so its weight at the Fermi level can be too high.", "These states are calculated without spin–orbit coupling, which would split Pt 5d."], "values": {"filled_shells": {"Pt 5d": {"electrons_per_atom": 9.1, "centre_eV": -3.62, "lower_mark_eV": -5.9, "upper_mark_eV": -1.5}, "Ge 4s": {"electrons_per_atom": 1.5, "centre_eV": -9.63, "lower_mark_eV": -11.1, "upper_mark_eV": -2.7}, "Ge 4p": {"electrons_per_atom": 2.9, "centre_eV": -4.44, "lower_mark_eV": -6.9, "upper_mark_eV": -1.0}}, "states_at_the_fermi_level_per_eV_per_atom": 0.41, "mean_states_per_eV_per_atom_in_ranges_from_the_fermi_level": {"−1.5 to 0 eV": 0.44, "−0.3 to 0 eV": 0.31, "0 to 0.3 eV": 0.5, "0 to 1.5 eV": 0.44}, "shares_at_the_fermi_level_percent": {"Pt 5d": 48, "Ge 4p": 28, "Sr 4d": 10, "Ge 4s": 4, "the rest": 10}, "states_at_the_fermi_level_per_eV_per_atom_of_its_element": {"Sr 4d": 0.29, "Pt 5d": 0.34, "Ge 4s": 0.053, "Ge 4p": 0.4}}, "structure": {"cell": {"a": 7.936, "c": 3.946}, "sites": [["Sr", "2a", 0, 0, 0], ["Pt", "8i", 0.1695, 0.5796, 0], ["Ge", "4f", 0.2748, 0.2748, 0]], "relaxed_in": "r²SCAN", "starting_structure": "a calculated one from the Alexandria database"}, "ground_state": {"method": "r²SCAN", "program": "our DFT code", "energy_above_hull_meV_per_atom": 23, "magnetic_order": "none"}, "notes_on_the_results": {"notes": ["Within 1.5 eV of the Fermi level the density of states, per eV and atom and averaged over about 0.1 eV, is highest (1.14) at the lower end of that range. Within 1.5 eV of the Fermi level it is lowest (0.28) at −0.25 eV."]}, "run_times": {"this_property": ["Our DFT code, r²SCAN single point with density of states, 2 runs (14 atoms, 225 k-points, 1,377-point k-mesh for the density of states): 37 to 38 s each on 16 vCPUs (AMD EPYC).", "Of these, the runs added for the analysis of the shells (methods run: r²SCAN) used 10 vCPU-minutes.", "Of these, the runs added for the analysis of the Fermi level (methods run: r²SCAN) used 9.9 vCPU-minutes.", "A calculation may also rest on runs that weren't added for it."]}}